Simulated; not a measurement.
{"formula": "Ba3V(BO3)3", "space_group": "R-3", "property": "effective masses", "method": {"name": "r²SCAN+U without spin–orbit coupling or phonons, as the bare bands' conductivity masses, averaged over each edge's carriers at 300 K", "program": "The DFT code and BoltzTraP2 26.3.1"}, "notes": ["A carrier's mass is the harmonic mean over directions.", "The distance to the next band is the least at one k-point, among the states within 0.1 eV of the edge.", "A density-of-states mass is that of one band with both spins which would hold as many carriers.", "The moments are held in their order, which a real crystal may have lost at 300 K. Another order, even of nearly the same energy, can halve or double a heavy mass.", "Values are capped at 50 mₑ. A heavier mass is only rough, and the interpolation's noise can make it far too light.", "These masses can depend strongly on the U, and with the same U two codes differed by a quarter in one of our tests. Real carriers in such a crystal may hop as small polarons, which are left out.", "Coordinates of k are in the reciprocal axes of the conventional cell.", "The remaining notes are on the crystal's structure and ground state.", "In our tests on oxides, the gap in r²SCAN with a U missed measured ones by 0.5 eV on average, and was about as often too wide as too narrow.", "r²SCAN+U can choose the wrong magnetic order, or give one to a crystal that really has none."], "caution": "Some of these results are doubtful; see the notes after them.", "values": {"electron_mass_mₑ": 9.1, "electron_masses_by_direction_mₑ": {"in the ab plane": "over 50", "along c": 3.2}, "electron_density_of_states_mass_mₑ": 8.2, "effective_density_of_conduction_states_at_300_K_per_cm3": 5.9e+20, "conduction_bottom_at": "near k = (1, 0, 0.01)", "distance_to_the_next_conduction_band_of_its_spin_eV": 0.09, "distance_to_the_conduction_bottom_of_the_other_spin_eV": 1.26, "hole_mass_mₑ": 45, "hole_masses_by_direction_mₑ": {"in the ab plane": "over 50", "along c": 24}, "hole_density_of_states_mass_mₑ": 16, "effective_density_of_valence_states_at_300_K_per_cm3": 1.7e+21, "valence_top_at": "Γ", "distance_to_the_next_valence_band_of_its_spin_eV": 0.0, "distance_to_the_valence_top_of_the_other_spin_eV": 1.43}, "structure": {"cell": {"a": 12.641, "c": 9.233}, "sites": [["Ba", "18f", 0.0388, 0.4714, 0.3035], ["V", "3a", 0, 0, 0], ["V", "3b", 0, 0, 0.5], ["B", "18f", 0.0532, 0.1794, 0.233], ["O", "18f", 0.014, 0.258, 0.1897], ["O", "18f", 0.0286, 0.8872, 0.1379], ["O", "18f", 0.0461, 0.1503, 0.3791]], "relaxed_in": "r²SCAN+U (U = 1 eV on V)", "starting_structure": "a guess, made by putting other elements into another crystal's structure, and relaxing or resizing it with learned potentials"}, "ground_state": {"method": "r²SCAN+U", "program": "dft", "energy_above_hull_meV_per_atom": 0, "magnetic_order": "ferromagnetic", "kind_of_order_is_decided_in_this_method": false}, "notes_on_the_results": {"notes": ["Electrons, whose edge lies at a point near k = (1, 0, 0.01): 140 mₑ in the ab plane and 3.18 along c, with a harmonic mean of 9.10. Their density-of-states mass, that of one band with both spins which would hold as many carriers as all their valleys do, is 8.22 mₑ. At the edge's own wavevector, the next band of its spin lies 0.28 eV higher. Among the states within 0.1 eV of the edge, that vertical distance falls to about 0.09 eV. The other spin's edge lies about 1.26 eV higher.", "Holes, whose edge lies at Γ: 77 mₑ in the ab plane and 24.4 along c, with a harmonic mean of 44.9. Their density-of-states mass, that of one band with both spins which would hold as many carriers as all their valleys do, is 16.4 mₑ. Two bands of one spin meet at the edge, to within 5 meV. The other spin's edge lies about 1.43 eV lower.", "The gap of these bands, 1.51 eV, is well under HSE06's, 3.14, but HSE06 can overstate the gaps of such compounds, so either may be the nearer.", "The remaining notes are on the crystal's structure and ground state.", "The magnetic order is undecided, since the lowest states are too close to rank with confidence."], "on_the_method": {"known_error": "We have no test on magnets or on bands as narrow as its electrons' and holes', whose masses depend strongly on the functional and the U, and whose real carriers often hop as small polarons."}}, "run_times": {"this_property": ["r²SCAN+U single point with band energies, 5 runs (32 atoms, 128 k-points, spin-polarised): from 23 s (bands at 1 k-point) to 1.8 min (bands at 320 k-points) on 16 vCPUs (AMD EPYC), summing to 5.0 min.", "BoltzTraP2, band interpolation and Boltzmann transport (32 atoms, 6 bands, 131 irreducible k-points): 4 s on 4 vCPUs (AMD EPYC).", "Together these used 81 vCPU-minutes."]}}